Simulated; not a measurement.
{"formula": "Fr3Cu2Br7", "space_group": "I4/mmm", "property": "Bader charges", "method": {"name": "r²SCAN+rVV10, with Bader's analysis of the density", "program": "our DFT code", "known_error": "In our tests on over 100 crystals, our DFT code's and VASP's mean charges of an element differed by 0.01 e in the median, and by about 0.3 e at most, in perchlorates, where our DFT code's match a calculation with all the electrons."}, "notes": ["Sites are numbered by element in the order of the structure's list, and are given only where an element's atoms differ by 0.05 e or more.", "A Bader charge is not an oxidation state: in a salt it's usually smaller, and in an alloy it also counts how the atoms share the space.", "Our own script averages the atoms' charges, and gives any maximum of the density on a bond between two like atoms of a non-metal or metalloid to those atoms.", "Electrons between the atoms, as in an electride, count as an atom's unless the density has a maximum there.", "The values leave out spin–orbit coupling.", "The remaining notes are on the crystal's structure and ground state.", "Nearly all the compounds of Fr from which the hull is built are copies of like elements' compounds, so a missing competing phase is likelier than usual.", "r²SCAN binds monovalent Cu in halides too weakly against divalent Cu and the metal, by 0.3 to 0.5 eV for each Cu atom in our tests against measurement. So it makes the real CuCl, CuBr and CuI unstable, and halides with less Cu too stable."], "caution": "The crystal's structure or ground state is in some doubt; see the notes after the results.", "structure": {"cell": {"a": 5.269, "c": 27.714}, "sites": [["Fr", "2a", 0, 0, 0], ["Fr", "4e", 0, 0, 0.1832], ["Cu", "4e", 0, 0, 0.4075], ["Br", "2b", 0, 0, 0.5], ["Br", "4e", 0, 0, 0.3166], ["Br", "8g", 0, 0.5, 0.0914]], "relaxed_in": "r²SCAN+rVV10", "starting_structure": "a guess, made by putting other elements into another crystal's structure, with its cell estimated from like compounds, by learned potentials and a fit to DFT's volumes"}, "values": {"mean_charges_e": {"Fr": 0.84, "Cu": 0.79, "Br": -0.59}, "charges_of_unlike_sites_e": {"Br1": -0.51, "Br2": -0.67, "Br3": -0.57}, "mean_basin_volumes_Å3": {"Fr": 40.1, "Cu": 12.1, "Br": 33.4}}, "ground_state": {"method": "r²SCAN+rVV10", "program": "our DFT code", "energy_above_hull_meV_per_atom": 32, "magnetic_order": "none"}, "notes_on_the_results": {"notes": ["The remaining notes are on the crystal's structure and ground state.", "By the formula's charges, there are holes on its Cu or its anions, which r²SCAN+rVV10 may spread too far. So the real crystal may have moments or a gap, as most other salts with such holes do in our calculations."]}, "run_times": {"this_property": ["Our DFT code, r²SCAN+rVV10 single point with Bader charges (12 atoms, 256 k-points): 12 s on 16 vCPUs (AMD EPYC)."]}}